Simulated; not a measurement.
{"property": "capture of carriers at a defect's level", "host": "germanium", "formula": "Ge", "space_group": "Fd-3m", "defect": "B on a site of Ge next to a vacancy of Ge", "symbol": "B_Ge–v_Ge", "level": "(0/-1)", "series": ["Capture at the levels of B_Ge–v_Ge in germanium", "Capture at the (0/-1) level of B_Ge in germanium, alone and with a neighbouring defect", "Capture at the (0/-1) level of v_Ge in germanium, alone and with a neighbouring defect"], "method": "Every value is calculated by DFT, and not measured, in our plane-wave PAW DFT code. Each is under its method's name: the screened hybrid HSE06; DD-r²SCAN, which is r²SCAN with a share of 1/ε∞ = 0.065 of unscreened exact exchange; the middle-range hybrid HISS; or plain r²SCAN, whose gap is too narrow. The cell has 216 sites, on the measured lattice (at 298 K, doi:10.1107/S0021889875010965), with a shifted 2×2×2 k-mesh and smooth cutoffs centred on 360 eV (HSE06 and HISS) and 390 eV (DD-r²SCAN and r²SCAN). The defect's runs and the band edges take large frozen cores for Ge. Each charge's start came from a search of many sites, shapes and spins in r²SCAN and HSE06, on an earlier build. HSE06 relaxed those starts. To find two states that a downhill path joins, one charge's structure is then given the other charge and relaxed. Each method relaxed both states at those spins, and followed each along the line through the minima, with closed shells kept unpolarised. Lower electronic states were searched for at both minima's structures, and not at the other points. The points take a looser SCF tolerance than the default, which moved a test's energy by under 0.2 meV. Where the carrier leaves its orbital on the defect, the difference of the two curves is extended as a straight line. Levels have Kumagai and Oba's correction (Phys. Rev. B 89, 195205), and count from that method's own band edges. Cross-sections follow Alkauskas, Yan and Van de Walle (Phys. Rev. B 90, 075202), on each method's anharmonic curves. All take HSE06's electron–phonon coupling with the bands within 26 meV of the edge, uncorrected for the cell's charge, and a point charge's Sommerfeld factor at HSE06's harmonic mean mass. That analysis is by our own code. There is no spin–orbit coupling, dispersion term, vibrational entropy or narrowing of the gap by vibrations.", "lab_check": {"result": "This kind missed most of the marks that were set before it was compared with measurements. Only its levels passed. The figures are HSE06's, mostly for Si, Ge and GaN, and no gate oxide or silicon nitride was checked.", "levels": "Passed in HSE06 and DD-r²SCAN, and missed in the other two. 55 of 57 were found, and missed by 0.13 eV on average (10% of the gap), and by up to 0.67. DD-r²SCAN's missed by 0.13, HISS's by 0.18 and r²SCAN's by 0.28. Differences within a host missed by 0.14 eV, which is 90% of their mean size, though those over 0.2 eV had the right sign in 93% of pairs. The only three in oxides (Ga₂O₃ and ZnO) were all about 0.4 eV too shallow (34 to 71% of their depth). HSE06's gaps of GaN and AlN are 8% too narrow, and the other hybrids' 5 to 16% too wide. Oxides' gaps may be further off.", "relaxation_energies": "Missed. 20 were too large by 0.17 eV on average (53% of the measured mean), as an offset and not a factor, and the other hybrids' were larger still. In GaN about 0.07 eV of that comes from how the measured ones are defined. Changes within a host were good to 28%, and those over 0.1 eV had the right sign in 96% of pairs. Ten phonon energies were 37% too low, largely as they leave out the ions beyond the cell.", "light": "Missed. All 16 energies were too low, by 0.45 eV on average (17%; DD-r²SCAN's missed by 12% and HISS's by 11%) and by up to 1.3 in ZnO, though changes over 0.2 eV within a host all had the right sign. Ten widths in GaN were within 11% on average, but their order was unreliable.", "cross_sections": "Missed badly. 30 of 44 got a value. The 16 that release under three times their relaxation energy were off by a median factor of 10, and by up to 10⁵. The other 14 were off by a median factor of about 6,000, and by up to 10¹⁰ or more, nearly all too low, as were all 7 at attractive centres.", "barriers": "Missed. The cross-sections' own had a value for only 11, which missed by 0.02 eV on average, or as much as their size. Of the 16 classical barriers on the curves, 8 were under 0.1 eV, and the rest were 0.12 to 2.3 eV. So a high barrier or a small cross-section here doesn't show that the real capture is slow."}, "known_error": "A random sample, of 69 levels of 25 defects, was repeated in HSE06 in a cell about twice as large, at one k-point. In gaps over 2 eV the levels moved by 0.3% of the gap on average, the relaxation energies by 1.5% of their mean and the barriers by 5% of theirs. In narrower gaps those were 1.3%, 7% and 27%, the last mostly in a few cases. Cross-sections typically moved under twofold, but at worst by over 10⁵ (in Ge). By the later, fuller set of those repeats, about one in nine distances between the minima, and one in seven Huang–Rhys factors, moved by 10% or more. Searching 26 crossings in all coordinates changed their barriers by about 20% of their mean, and lowered 5 by over 0.1 eV. In a small cell, VASP's HSE06 repeated 172 sums of the two relaxation energies to 0.3% of their mean in the wider gaps, and to 0.5% in the narrower. In one more it ended in another electronic state, and was 55% higher. A barrier that rests on an extended curve is rough. Searching 61 defects again, with three times the random moves, found a lower state at 7 of their 183 stable charges (4%).", "definitions": "Q is the mass-weighted distance along the straight line from the higher charge's minimum (x = 0) to the lower's (x = 1). A charge's relaxation energy is its energy at the other's structure above its own minimum. Its phonon energy is from the cell's curvature along Q about that minimum, and its Huang–Rhys factor counts the phonons in its relaxation. A barrier on the curves is the least classical energy at which the two states meet, with the carrier at its band's edge. Tunnelling or a crossing off the line can make a real activation energy far lower, and a repulsive centre's field adds to it. Marcus's is (released − λ)²/4λ, for the mean relaxation energy λ, where the two are within twofold. A capture is inverted if it releases more than the final charge's relaxation energy. Light's energies are vertical ones, between the level and that band's edge. They're given where they lie in the gap and both charges keep the carrier on the defect, and don't show that it glows. A width is at half height, for a Gaussian. It takes one vibration along the line for all those in the cell, and so is narrower than they would give wherever soft and stiff ones both take part. A cross-section is for direct capture by many phonons alone, into one final structure, and is the coefficient over √(3kT/m), with the density-of-states mass. It leaves out capture through excited or hydrogen-like states, other vibrations, Auger capture and light, so a real one can be far larger. The carrier is taken to be in its band, though many oxides trap holes by themselves. A host's atom between the sites, with an empty site beside it, has sometimes just swung aside by about 1 Å, with its bonds whole. A small v is a vacancy.", "notes_with_values_in_HSE06_unless_they_name_another_method": ["Some of these results are doubtful; see the notes after them."], "band_gap_eV": {"HSE06": 0.79, "DD-r²SCAN": 0.7, "HISS": 1.06, "r²SCAN": 0.45}, "level_above_valence_band_eV": {"HSE06": 0.15, "HISS": 0.38}, "distance_between_the_minima_u½Å": {"HSE06": 3.05, "HISS": 3.6}, "longest_move_of_an_atom_Å": {"HSE06": 0.21, "HISS": 0.31}, "states": [{"charge": 0, "net_spin_μB": 1, "structure_in_HSE06": "One B lies 0.56 Å from a 4-fold site of Ge, with 3 Ge at 2.08 Å. A 4-fold site of Ge is empty, 3.01 Å from the B.", "relaxation_energy_eV": {"HSE06": 0.11, "HISS": 0.2}, "phonon_energy_meV": {"HSE06": 11, "HISS": 12}, "Huang_Rhys_factor": {"HSE06": 9.9, "HISS": 17.0}}, {"charge": -1, "net_spin_μB": 0, "structure_in_HSE06": "One B lies 0.55 Å from a 4-fold site of Ge, with 3 Ge at 2.08 Å. A 4-fold site of Ge is empty, 3.00 Å from the B.", "relaxation_energy_eV": {"HSE06": 0.13, "HISS": 0.22}, "phonon_energy_meV": {"HSE06": 12, "HISS": 13}, "Huang_Rhys_factor": {"HSE06": 11.0, "HISS": 17.0}}], "electron_capture": {"reaction": "B_Ge–v_Ge(0) + e⁻ → B_Ge–v_Ge(-1)", "centre": "neutral", "energy_released_eV": {"HSE06": 0.64, "HISS": 0.68}, "barrier_on_the_curves_eV": {"HSE06": "not found, as the level stops moving", "HISS": "not found, as the level stops moving"}, "Marcus's_barrier_eV": {"HSE06": 0.58, "HISS": 0.26}, "emitted_light_eV": {"HSE06": 0.51, "HISS": 0.46}, "its_width_at_0_K_eV": {"HSE06": 0.08, "HISS": 0.1}, "absorbed_light_that_frees_the_carrier_eV": {"HSE06": 0.75, "HISS": 0.88}, "no_cross_section": "The curves give none."}, "hole_capture": {"reaction": "B_Ge–v_Ge(-1) + h⁺ → B_Ge–v_Ge(0)", "centre": "attractive", "energy_released_eV": {"HSE06": 0.15, "HISS": 0.38}, "barrier_rests_on_an_extended_curve_in": "HSE06 and HISS", "barrier_on_the_curves_eV": {"HSE06": 0.01, "HISS": 0.06}, "Marcus's_barrier_eV": {"HSE06": 0.0, "HISS": 0.03}, "emitted_light_eV": {"HISS": 0.18}, "its_width_at_0_K_eV": {"HISS": 0.1}, "absorbed_light_that_frees_the_carrier_eV": {"HSE06": 0.28, "HISS": 0.6}, "doubts_on_the_cross_section": "A value over 1.1e-13 cm² passes what s-wave scattering allows at 300 K, so it only shows that the capture is very fast.", "direct_multiphonon_cross_section_at_300_K_cm²": {"HSE06": 4.5e-13, "HISS": 7.3e-14}, "its_range_among_the_hybrids_in_decades": 0.8, "in_HSE06": {"coupling_eV_per_u½Å": 0.027, "coupling_taken_at": "B_Ge–v_Ge(0)", "Sommerfeld_factor_at_300_K": 3.2, "coefficient_at_300_K_cm³_per_s": 8.4e-06, "cross_section_cm²": {"150 K": 8.5e-13, "450 K": 2.8e-13}, "its_activation_energy_near_300_K_eV": -0.03}}, "agreement_between_methods": {"the_level_lies": {"in the gap's lower half": "HSE06 and HISS"}, "the_electron's_capture_is": {"inverted": "HSE06 and HISS"}, "the_hole's_capture_is": {"inverted": "HSE06 and HISS"}, "range_of_λ_among_the_hybrids_as_percent_of_its_mean": 57}, "atoms_in_HSE06": {"orbital_that_takes_the_carrier": "By Löwdin's projections at x = 0.5 and one k-point, which can make like atoms differ, it has 21% on Ge6 (mostly p) and 14% on Ge2 (mostly p), and 24% on the half of the atoms that is furthest from the defect.", "bonds_and_near_distances_that_change_most_Å_from_0_to_-1": ["Ge6–B1 4.341 → 4.140", "Ge1–Ge2 3.182 → 3.010", "Ge1–Ge6 3.531 → 3.376", "Ge11–Ge6 2.461 → 2.498", "Ge2–Ge7 2.553 → 2.586", "Ge1–Ge8 2.553 → 2.586", "Ge10–Ge13 2.472 → 2.455", "Ge9–Ge12 2.472 → 2.455", "Ge9–Ge6 2.476 → 2.492"], "shortest_distances_between_a_vacancy's_neighbours_Å": ["Ge–Ge 3.18 → 3.01 (4.00 in the perfect crystal)", "Ge–Ge 3.53 → 3.38 (4.00 in the perfect crystal)", "Ge–Ge 3.53 → 3.38 (4.00 in the perfect crystal)", "Ge–B 4.34 → 4.14 (4.00 in the perfect crystal)", "Ge–B 4.26 → 4.23 (4.00 in the perfect crystal)", "Ge–B 4.26 → 4.23 (4.00 in the perfect crystal)"], "columns": "atom | place at x = 0, in Å from the defect's middle | move to x = 1, in Å | moments at x = 0 and 1, in μB", "nearest_atoms": ["B1 | -0.87 0.87 0.87 | 0.01 0.00 -0.01 | 0.01 0.00", "Ge1 | -0.23 -2.19 -2.02 | 0.04 -0.04 0.08 | 0.07 0.00", "Ge2 | 2.02 -2.19 0.23 | -0.08 -0.04 -0.04 | 0.07 0.00", "Ge3 | 0.69 1.85 1.84 | 0.01 0.01 -0.01 | 0.00 0.00", "Ge4 | -1.84 1.85 -0.69 | 0.01 0.01 -0.01 | 0.00 0.00", "Ge5 | -1.84 -0.69 1.84 | 0.01 -0.01 -0.01 | 0.00 0.00", "Ge6 | 2.18 0.38 -2.18 | -0.14 -0.08 0.14 | 0.31 0.00", "Ge7 | 3.54 -0.88 1.80 | -0.04 -0.01 -0.05 | 0.01 0.00", "Ge8 | -1.80 -0.88 -3.54 | 0.05 -0.01 0.04 | 0.01 0.00", "Ge9 | 3.64 1.92 -0.89 | -0.02 -0.01 -0.08 | 0.05 0.00", "Ge10 | 0.89 1.92 -3.64 | 0.08 -0.01 0.02 | 0.05 0.00", "Ge11 | 3.68 -0.87 -3.68 | -0.05 0.08 0.05 | 0.03 0.00", "Ge12 | 5.09 3.35 -2.29 | 0.00 0.01 0.00 | 0.03 0.00", "Ge13 | 2.29 3.35 -5.09 | 0.00 0.01 -0.01 | 0.03 0.00"]}, "curves_in_HSE06": {"columns": "x | Q in u½Å | the cell's energy in eV above its own minimum, of B_Ge–v_Ge(0) | of B_Ge–v_Ge(-1). Brackets mark a point that the curve leaves out, as one charge's electrons are changing their state there or before it, and a dash one that wasn't obtained.", "points": ["-4.84 | -14.78 | (2.593) | –", "-3.81 | -11.63 | (1.457) | –", "-2.42 | -7.37 | (0.488) | (0.886)", "-1.09 | -3.34 | 0.136 | (0.401)", "0.00 | 0.00 | 0.000 | 0.131", "0.25 | 0.76 | 0.007 | 0.078", "0.50 | 1.53 | 0.029 | 0.037", "0.75 | 2.29 | 0.063 | 0.010", "1.00 | 3.05 | 0.106 | 0.000", "1.97 | 6.01 | (0.352) | 0.159", "2.86 | 8.73 | (0.817) | 0.611", "3.79 | 11.56 | – | 1.399", "4.78 | 14.59 | – | 2.595"]}, "host_crystal": {"primitive_cell_Å": ["0.0000 2.8289 -2.8289", "-2.8285 -2.8288 0.0000", "0.0000 2.8289 2.8289"], "supercell_matrix": [[3, 6, 3], [3, 0, 3], [3, 0, -3]], "nearest_image_Å": 17, "means_over_directions_in_HSE06": {"optical_permittivity": 15.36, "static_permittivity": 15.4}, "masses_of_one_band_and_valley_in_HSE06": {"electron": {"density_of_states": 0.21, "harmonic_mean": 0.12}, "hole": {"density_of_states": 0.39, "harmonic_mean": 0.077}}}, "notes_on_the_results": {"notes_with_values_in_HSE06_unless_they_name_another_method": ["In the search for starts B_Ge–v_Ge(-1) had another spin within 0.1 eV, so its spin is undecided.", "At the other charge's structure B_Ge–v_Ge(-1) has a lower electronic state than the one whose values are given: by 0.15 eV in HISS (net spin 0 μB).", "In the search for starts this pair at -1 lay above its separated parts at every Fermi level, so there it isn't bound, and would last only while they can't move.", "In HSE06 and HISS the level stops moving along the line before it reaches the conduction band. An excited state, which an extended curve may follow, or other motions could still take it there, so this doesn't show that electrons are captured slowly.", "In DD-r²SCAN and r²SCAN a carrier spread over the cell on relaxing, so there are no values."]}, "run_times": ["HSE06 relaxation and search for lower electronic states in our DFT code, 3 runs (215 atoms): 45 to 49 s each on one H100.", "HSE06 in our DFT code: both charges' relaxations, the points of both curves, and the searches for lower electronic states (215 atoms): 448 s on one H100.", "HSE06 relaxation of the perfect supercell, and band edges in the primitive cell, in our DFT code (216 atoms): 15 s on one H100.", "HSE06 electron–phonon couplings with the band edges in our DFT code (215 atoms): 323 s on one H100.", "DD-r²SCAN in our DFT code: both charges' relaxations, the points of both curves, and the searches for lower electronic states (215 atoms): 641 s on one H100.", "DD-r²SCAN relaxation of the perfect supercell, and band edges in the primitive cell, in our DFT code (216 atoms): 21 s on one H200.", "HISS in our DFT code: both charges' relaxations, the points of both curves, and the searches for lower electronic states (215 atoms): 466 s on one H100.", "HISS relaxation of the perfect supercell, and band edges in the primitive cell, in our DFT code (216 atoms): 36 s on one H200.", "r²SCAN in our DFT code: both charges' relaxations, the points of both curves, and the searches for lower electronic states (215 atoms): 4,662 s on 32 vCPUs (AMD EPYC 9755).", "r²SCAN relaxation of the perfect supercell, and band edges in the primitive cell, in our DFT code (216 atoms): 46 s on 32 vCPUs (AMD EPYC)."]}